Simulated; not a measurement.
{"formula": "MgCo4P12O36", "space_group": "P1", "property": "relaxed structure and formation energy", "method": {"name": "r²SCAN+U (U = 2.3 eV on Co)", "program": "dft", "known_error": "On oxides and halides with a U in our tests, it missed measured formation enthalpies by 0.03 eV per atom and volumes by 1% on average. Its competing phases and elements may have used any of our builds. Put on one zero, their energies agreed within 0.13 meV per atom in nine of ten, but about one magnetic run in fifty ended in another state."}, "notes": ["A learned potential took the relaxation's first steps, and DFT finished it. No distortion of lower symmetry was looked for, except any that an order of spins or orbitals brings, so the crystal may be unstable against one.", "The hull is built from a list of measured and predicted phases of these elements, in the same method. Most of those were relaxed by a learned potential and then loosely by DFT, which in a few left the potential's cell as it was.", "The energies of the metals with a U, and of O₂, F₂ and Cl₂, each have a shift that is fitted to measured formation enthalpies.", "The states at the Fermi level are averaged over about 0.1 eV.", "A label such as Co1 counts that element's sites, in the structure's order.", "The formation energy is relative to hcp Mg, Co's fitted energy, black P (measured enthalpies usually start from red P or else from white P, which lies higher) and O₂'s fitted energy.", "r²SCAN+U can choose the wrong magnetic order, or give one to a crystal that really has none."], "caution": "Some of these results are doubtful; see the notes after them.", "values": {"formation_energy_eV_per_atom": -2.249, "energy_above_hull_meV_per_atom": 23, "band_gap_eV": 0.0, "states_at_fermi_level_per_eV_per_atom": 0.27, "unenhanced_sommerfeld_coefficient_mJ_per_K2_per_mol_of_atoms": 0.63, "density_g_per_cm3": 3.27, "volume_Å3_per_atom": 11.57, "magnetic_order": "ferromagnetic", "kind_of_order_is_decided_in_this_method": false, "net_moment_μB_per_formula_unit": 14.0, "dimensions_of_bonding": 3, "is_polar": true, "nearest_neighbours_Å": {"P–O": 1.47, "Co–O": 1.95, "Mg–O": 2.05}, "neighbours": {"Mg": "6 O at 2.05 to 2.15 Å [MgO₆ octahedron, angles 83 to 101°]", "Co1, Co2 and Co4": "6 O at 1.95 to 2.26 Å [CoO₆ octahedron, uneven bonds, angles 80 to 102°]", "Co3": "6 O at 1.97 to 2.07 Å [CoO₆ octahedron, angles 86 to 96°]", "P1, P2, P3, P4, P5, P6, P7, P8, P9, P10, P11 and P12": "4 O at 1.47 to 1.62 Å", "O1, O6, O7, O11, O15, O16, O19, O24, O25, O29, O33 and O34": "2 P at 1.58 to 1.62 Å (128 to 141° apart)", "O2, O3, O8, O28, O35 and O36": "1 P at 1.50 to 1.51 Å, 1 Mg at 2.05 to 2.15 Å and 1 Co at 2.12 to 2.26 Å", "O4, O5, O9, O10, O12, O13, O14, O17, O18, O20, O21, O22, O23, O26, O27, O30, O31 and O32": "1 P at 1.47 to 1.50 Å and 1 Co at 1.95 to 2.10 Å (P–O–Co 124 to 169°)"}, "shortest_distances_of_other_pairs_Å": {"Mg–Co": 3.06}, "lowest_mixture_of_other_formulas": [{"formula": "CoP3O9", "space_group": "Pbcm", "share_of_atoms": 0.491, "formation_energy_eV_per_atom": -2.154, "structure_is_from": "the Materials Project"}, {"formula": "MgCoP4O12", "space_group": "C2/c", "share_of_atoms": 0.34, "formation_energy_eV_per_atom": -2.465, "structure_is_from": "the Materials Project"}, {"formula": "CoP2O6", "space_group": "C2/c", "share_of_atoms": 0.17, "formation_energy_eV_per_atom": -2.231, "structure_is_from": "the Materials Project"}], "energy_above_that_mixture_meV_per_atom": 23}, "structure": {"cell": {"a": 8.391, "b": 8.488, "c": 8.612, "alpha": 91.27, "beta": 90.38, "gamma": 90.24}, "sites": [["Mg", "1a", 0.0011, -0.0003, -0.0001], ["Co", "1a", 0.0228, 0.282, 0.7609], ["Co", "1a", 0.293, 0.7637, 0.9607], ["Co", "1a", 0.5223, 0.4915, 0.4658], ["Co", "1a", 0.7712, 0.9868, 0.2733], ["P", "1a", 0.1209, 0.8081, 0.2953], ["P", "1a", 0.184, 0.3157, 0.4297], ["P", "1a", 0.3352, 0.1471, 0.9246], ["P", "1a", 0.3536, 0.8283, 0.5591], ["P", "1a", 0.4478, 0.4394, 0.0644], ["P", "1a", 0.4648, 0.1205, 0.421], ["P", "1a", 0.6212, 0.949, 0.9188], ["P", "1a", 0.6844, 0.4563, 0.8052], ["P", "1a", 0.8295, 0.6178, 0.2932], ["P", "1a", 0.856, 0.9353, 0.6642], ["P", "1a", 0.9454, 0.3163, 0.1763], ["P", "1a", 0.9661, 0.6546, 0.8093], ["O", "1a", 0.0044, 0.67, 0.3499], ["O", "1a", 0.0204, 0.9404, 0.2324], ["O", "1a", 0.0352, 0.7609, 0.9361], ["O", "1a", 0.0608, 0.5162, 0.7605], ["O", "1a", 0.0566, 0.2626, 0.5354], ["O", "1a", 0.1058, 0.3601, 0.2682], ["O", "1a", 0.1935, 0.8585, 0.4592], ["O", "1a", 0.2446, 0.0093, 0.9884], ["O", "1a", 0.2475, 0.7491, 0.1908], ["O", "1a", 0.2566, 0.2295, 0.7942], ["O", "1a", 0.2885, 0.1688, 0.3723], ["O", "1a", 0.2908, 0.4479, 0.4819], ["O", "1a", 0.3037, 0.7992, 0.7208], ["O", "1a", 0.336, 0.5383, 0.9747], ["O", "1a", 0.3741, 0.2643, 0.0652], ["O", "1a", 0.432, 1.0015, 0.558], ["O", "1a", 0.4626, 0.7181, 0.4743], ["O", "1a", 0.4951, 0.4766, 0.2269], ["O", "1a", 0.5092, 0.0938, 0.8752], ["O", "1a", 0.5233, 0.8163, 0.9721], ["O", "1a", 0.5381, 0.0356, 0.2867], ["O", "1a", 0.5491, 0.2627, 0.4882], ["O", "1a", 0.5605, 0.5117, 0.6949], ["O", "1a", 0.6068, 0.4114, 0.9657], ["O", "1a", 0.6913, 0.9089, 0.7516], ["O", "1a", 0.7486, 0.7525, 0.2207], ["O", "1a", 0.7503, 0.5391, 0.427], ["O", "1a", 0.7573, 0.0029, 0.0213], ["O", "1a", 0.7924, 0.6046, 0.8619], ["O", "1a", 0.7912, 0.3241, 0.7575], ["O", "1a", 0.8219, 0.9754, 0.5028], ["O", "1a", 0.8372, 0.2148, 0.2654], ["O", "1a", 0.8717, 0.4882, 0.1598], ["O", "1a", 0.9296, 0.762, 0.6638], ["O", "1a", 0.9617, 0.0397, 0.7657], ["O", "1a", 0.9953, 0.2524, 0.0191]], "relaxed_in": "r²SCAN+U (U = 2.3 eV on Co)", "before_relaxation": {"source": "a calculated one from the Materials Project", "space_group": "P1", "cell": {"a": 8.488, "b": 8.577, "c": 8.732, "alpha": 91.14, "beta": 90.48, "gamma": 90.11}, "sites": [["Mg", "1a", 0, 0, 0], ["Co", "1a", 0.0225, 0.2827, 0.7582], ["Co", "1a", 0.2934, 0.7648, 0.9604], ["Co", "1a", 0.5226, 0.4905, 0.465], ["Co", "1a", 0.7726, 0.9864, 0.2756], ["P", "1a", 0.1206, 0.8064, 0.2948], ["P", "1a", 0.1852, 0.3146, 0.4288], ["P", "1a", 0.3341, 0.1479, 0.9244], ["P", "1a", 0.3542, 0.8268, 0.5576], ["P", "1a", 0.4492, 0.44, 0.0629], ["P", "1a", 0.4655, 0.1205, 0.4203], ["P", "1a", 0.6199, 0.9499, 0.921], ["P", "1a", 0.6851, 0.4565, 0.8044], ["P", "1a", 0.8302, 0.6173, 0.2962], ["P", "1a", 0.8531, 0.9368, 0.6663], ["P", "1a", 0.9444, 0.3152, 0.1781], ["P", "1a", 0.965, 0.6548, 0.8086], ["O", "1a", 0.0056, 0.6683, 0.3513], ["O", "1a", 0.0188, 0.9385, 0.2333], ["O", "1a", 0.0356, 0.7604, 0.934], ["O", "1a", 0.0589, 0.5167, 0.7588], ["O", "1a", 0.0596, 0.2616, 0.5357], ["O", "1a", 0.1054, 0.3573, 0.2686], ["O", "1a", 0.1945, 0.8566, 0.4574], ["O", "1a", 0.2436, 0.0107, 0.9884], ["O", "1a", 0.2457, 0.749, 0.1894], ["O", "1a", 0.2547, 0.2295, 0.7943], ["O", "1a", 0.2894, 0.1675, 0.3713], ["O", "1a", 0.2912, 0.4468, 0.4791], ["O", "1a", 0.3054, 0.7999, 0.7187], ["O", "1a", 0.3383, 0.5407, 0.9749], ["O", "1a", 0.3739, 0.2658, 0.063], ["O", "1a", 0.4331, 0.9995, 0.5549], ["O", "1a", 0.4623, 0.7153, 0.4741], ["O", "1a", 0.4975, 0.4745, 0.2247], ["O", "1a", 0.508, 0.0945, 0.8759], ["O", "1a", 0.5218, 0.8181, 0.9742], ["O", "1a", 0.5415, 0.0384, 0.2871], ["O", "1a", 0.548, 0.2626, 0.4885], ["O", "1a", 0.5614, 0.51, 0.6935], ["O", "1a", 0.6074, 0.4111, 0.9635], ["O", "1a", 0.6898, 0.9102, 0.7547], ["O", "1a", 0.7497, 0.7531, 0.2254], ["O", "1a", 0.751, 0.5386, 0.4289], ["O", "1a", 0.7559, 0.002, 0.0234], ["O", "1a", 0.7919, 0.6047, 0.8619], ["O", "1a", 0.7929, 0.3249, 0.7575], ["O", "1a", 0.8176, 0.9772, 0.5061], ["O", "1a", 0.838, 0.213, 0.2674], ["O", "1a", 0.871, 0.4876, 0.1635], ["O", "1a", 0.9266, 0.7634, 0.6646], ["O", "1a", 0.9592, 0.0411, 0.7663], ["O", "1a", 0.992, 0.2531, 0.0209]]}}, "notes_on_the_results": {"notes": ["Through its 6 O, Mg shares edges with 3 Co, and corners with 6 P. Through their 6 O, Co1, Co2 and Co4 each share an edge with 1 Mg, and corners with 6 P. Through its 6 O, Co3 shares corners with 6 P. Through its 4 O, each P shares corners with 0 to 1 Mg, 2 Co and 2 P (P–O–P 128 to 141°).", "No other structure of this formula was found to lie lower.", "The magnetic order is undecided, since the lowest states are too close to rank with confidence.", "Occupations of the d shells' natural orbitals, out of 1 for each spin, with U = 2.3 eV on Co: Co1, majority 1.00 × 3, 0.99 × 2 and minority 1.00, 0.68, 0.15, 0.11, 0.06; Co2, majority 1.00 × 3, 0.99 × 2 and minority 1.00, 0.73, 0.14, 0.12, 0.05; Co3, majority 1.00 × 3, 0.99 × 2 and minority 1.00, 0.29, 0.24, 0.13, 0.12; Co4, majority 1.00 × 3, 0.99 × 2 and minority 0.99, 0.84, 0.12, 0.10, 0.05.", "The electrons with a U may settle in several states, and this is the lowest that a search found in this cell.", "Any gap is under 0.05 eV. Its Fermi level lies less than 0.1 eV above a gap of about 0.5 eV, with 2 electrons between them for every 53 atoms, and less than 0.1 eV below a gap of about 0.6 eV, with 1 hole between them for every 53 atoms.", "The crystal comes out as a metal with its U, which suits insulators: a U favours moments, and an order of charges or orbitals that would open a gap can be missed."]}, "run_times": {"relaxation_and_ground_state": ["The learned potential PET-OMat, first guess at the structure, which DFT may not use (53 atoms): 37 s on 4 vCPUs (AMD EPYC).", "r²SCAN+U single point, 45 runs: from 21 s (53 atoms, 36 k-points, light settings) to 8.5 min (106 atoms, 72 k-points, spin-polarised) on 16 vCPUs (AMD EPYC), summing to 79 min.", "r²SCAN+U search for the lowest filling of the orbitals, 2 runs (53 atoms, 4 k-points, spin-polarised, light settings): 32 s to 13 min each on 16 vCPUs (AMD EPYC).", "r²SCAN+U relaxation (53 atoms, 72 k-points, spin-polarised, 8 steps): 6.5 min on 16 vCPUs (AMD EPYC).", "r²SCAN+U single point with band energies, 2 runs (53 atoms, 144 k-points, spin-polarised): 5.9 min (bands at 51 k-points) and 9.0 min (bands at 214 k-points) on 16 vCPUs (AMD EPYC).", "Together these used 30 vCPU-hours."]}}